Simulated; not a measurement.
{"material": "amorphous Si₈₉La₁₁ oxide", "nominal_atomic_percent": {"La": 3.74, "O": 66.04, "Si": 30.22}, "how_its_cells_were_made": "The learned potential PET-MAD-S 1.6 cooled 6 melts of about 101 atoms (starting temperature 4100 to 4400 K) at 90 to 97 K/ps, with its pressure corrected to DFT's, to 45% of their starting temperature, and then to 300 K in a few ps. VASP, in r²SCAN+rVV10 without spin, then relaxed each glass's atoms and volume at 0 K. Springs kept the hot anions from pairing. So fast a quench leaves more disorder than a real glass has, and the composition may really crystallise or unmix.", "cells": 6, "density": {"method": "The volume that VASP's r²SCAN+rVV10 gave after the learned potential's quench.", "known_error": "It was 4% from the measured density (root mean square) in 45 oxide glasses and dense films.", "g_per_cm3": 2.75}, "thermal_conductivity": {"method": "Calculated by the harmonic theory of Allen and Feldman, in r²SCAN+rVV10 without spin, by our plane-wave PAW DFT code. That relaxed each cell's atoms again at its volume, to 0.003 eV/Å, and found its force constants by perturbation theory, at 500 eV and Γ. They were interpolated to 4×4×4 wavevectors, with the long-ranged forces of the Born charges. A mode's diffusivity sums its couplings to the others by the heat flux, and we gave that sum's delta function a Gaussian's standard deviation of 1.4 to 1.5 meV, which is four spacings of the lower half of the modes. The modes have Bose–Einstein statistics, and the structure is frozen at every temperature. Anharmonicity, the long free paths of sound waves, any electrons' heat and a film's interfaces are left out.", "known_error": "It usually reads low, and it failed its check on films. For about 55 bulk oxide glasses at room temperature, it gave a median 0.8 of the measured value, and 0.65 to 1.1 for eight in ten. About a quarter of those were measured as diffusivities, which we multiplied by our own heat capacities. For 19 oxide and nitride films the median was 0.8 too, but that range was 0.5 to 1.6, and it predicted the changes between one laboratory's films no better than assuming none. In–Zn and In–Ga–Zn oxides read 0.45 to 0.75, and no oxide of Hf or Zr could be checked. Other temperatures are nearly unchecked, and the cold values can be much lower still, as Si₃N₄'s was at 100 K.", "numerical_tests": "In tests on three to fourteen oxide cells each, other k-points, a higher cutoff or HSE06 moved the value at 300 K by under 2%. Twice the atoms moved Al₂O₃'s by 2%, and SiO₂'s by −1 ± 8%. VASP's force constants, with our own sum, agreed within 3% in two cells.", "cautions": ["Some of these results are doubtful; see the notes after them."], "at_300_k_w_per_m_k": 0.857, "its_standard_error_over_the_cells": 0.03, "by_cell_at_300_k_w_per_m_k": {"1": 0.841, "2": 0.889, "3": 0.775, "4": 0.82, "5": 0.854, "6": 0.961}, "thermal_diffusivity_at_300_k_mm2_per_s": 0.493, "by_temperature_w_per_m_k": {"100 K": 0.43, "150 K": 0.594, "200 K": 0.709, "250 K": 0.793, "300 K": 0.857, "400 K": 0.944, "500 K": 1.0, "600 K": 1.04}, "notes_on_the_results": {"cautions": ["In cell 2, some interpolated modes away from Γ are imaginary, and are left out."]}}, "minimum_thermal_conductivity": {"method": "Cahill and Pohl's formula, for comparison, with the speeds of sound from Voigt's averages of VASP's r²SCAN+rVV10 elastic constants. For those a learned potential proposed how the ions follow a strain.", "known_error": "For about 75 oxides and nitrides, the value at 300 K was a median 1.0 times the measured one, and 0.7 to 1.6 for eight in ten. Such cells' Young's moduli average about a fifth under the measured ones, so the speeds are probably a tenth low.", "longitudinal_and_transverse_speeds_km_per_s": [5.31, 3.18], "at_300_k_w_per_m_k": 0.97, "at_high_temperature_w_per_m_k": 1.1}, "thermodynamics": {"method": "Our harmonic sums over the same r²SCAN+rVV10 modes of our DFT code, at constant volume.", "known_error": "They weren't checked against measurements. They leave out anharmonicity, expansion, the glass transition and the configurational entropy.", "heat_capacity_j_per_g_k": {"100 K": 0.239, "150 K": 0.366, "200 K": 0.471, "250 K": 0.559, "300 K": 0.632, "400 K": 0.744, "500 K": 0.82, "600 K": 0.872}, "vibrational_entropy_at_300_k_j_per_k_and_mole_of_atoms": 15.3, "zero_point_energy_mev_per_atom": 99.8}, "vibrations": {"method": "Our sums over the same harmonic r²SCAN+rVV10 modes and Allen–Feldman diffusivities of our DFT code, with the cells pooled. A participation ratio is 1 where all atoms share a mode's energy equally.", "known_error": "They weren't checked against measurements. In four cells of various glasses, VASP's wavenumbers agreed within about 5 cm⁻¹ (root mean square). So small a cell describes the lowest band poorly, and overstates a localised mode's participation ratio.", "columns": ["per cent of the modes", "their mean diffusivity in mm²/s", "per cent of the conductivity at 300 K", "their mean participation ratio at Γ", "per cent of the infrared intensity at Γ, by the Born charges of every cell"], "by_wavenumber_per_cm": {"0 to 100": [7.6, 0.779, 19.5, 0.29, 0.3], "100 to 200": [12.3, 0.679, 26.6, 0.45, 1.0], "200 to 300": [11.8, 0.561, 19.5, 0.47, 1.7], "300 to 400": [12.8, 0.443, 15.0, 0.48, 4.5], "400 to 500": [12.5, 0.32, 9.3, 0.45, 11.7], "500 to 600": [5.3, 0.258, 2.7, 0.41, 2.9], "600 to 700": [4.4, 0.347, 2.4, 0.38, 2.1], "700 to 800": [6.3, 0.286, 2.2, 0.29, 3.8], "800 to 900": [5.4, 0.157, 0.9, 0.2, 5.5], "900 to 1000": [4.4, 0.088, 0.3, 0.1, 15.8], "1000 to 1100": [8.7, 0.188, 0.9, 0.22, 36.3], "1100 to 1200": [6.7, 0.256, 0.7, 0.19, 11.9], "1200 to 1300": [1.9, 0.203, 0.1, 0.07, 2.6]}}, "dielectric_response": {"method": "Perturbation theory in r²SCAN+rVV10 by our DFT code, on a shifted 2×2×2 mesh, with the ions' part from the harmonic modes at Γ. One soft mode can dominate that part in a cell, so these are medians over every cell.", "known_error": "These weren't themselves checked against measurements. In 356 oxide cells both constants were a median 2% above those of a method in VASP, whose static constant erred by about 25% against measured oxides. That one was 1.6 to 1.8 times too high for five of nine films with much La or Zr, and only 0.4 to 0.6 of the four highest measured constants, those of Nb₂O₅, SrTa₂O₆, LaLuO₃ and a bismuth borate.", "electronic_dielectric_constant": 2.37, "static_dielectric_constant": 5.58, "mean_born_charges_e": {"La": 3.68, "O": -1.7, "Si": 3.27}}, "run_times": ["r²SCAN+rVV10 relaxation, perturbation theory with a field and Allen–Feldman sums in our DFT code, 6 runs (98 to 103 atoms): 395 to 487 s each on 16 vCPUs (AMD EPYC)."]}